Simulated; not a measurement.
{"title": "FNO breaking the Si–O back bond of (*O)₂SiF₂, on α-quartz SiO₂(0001) with 9.7 F per nm²", "sort": "cleavage of a back bond", "process": "chemical etching, by neutral molecules or atoms in a vacuum, with no ions, light or solvent", "equation": "(*O)₂SiF₂ + FNO(g) → (*O)SiF₃ + *ONO", "notation": "A star marks an atom that is bound to the rest of the solid, a dot a dangling bond, and (g) one molecule or atom in the gas.", "surface": "α-quartz SiO₂(0001) with 9.7 F per nm².", "molecules": ["FNO, nitrosyl fluoride"], "series": [{"series": "A molecule breaks one of a surface atom's bonds (the proton's relay: none; the surface: α-quartz SiO₂(0001) with 9.7 F per nm²; the site: 1; the bond: to *O (a back bond); the atom's end groups: F₂; the atom's bonds to the solid: 2)", "what_changes": "the etchant", "here": "FNO"}, {"series": "A molecule breaks one of a surface atom's bonds (the etchant: FNO; the proton's relay: none; the atom's end groups: F₂; the atom's bonds to the solid: 2; the kind of bond: one to the solid)", "what_changes": "the surface and its site", "here": "α-quartz SiO₂(0001) with 9.7 F per nm²; site 1; (*O)₂SiF₂; bond to *O (a back bond)"}, {"series": "A molecule breaks one of a surface atom's bonds (the etchant: FNO; the proton's relay: none; the surface: α-quartz SiO₂(0001) with 9.7 F per nm²; the site: 1; the atom's end groups at first: F₂; the kind of bond: one to the solid; the earlier steps' gas: HF)", "what_changes": "the number of earlier steps on that atom", "here": "0, (*O)₂SiF₂, bond to *O (a back bond)"}], "method": {"slab": "The slab was cut from the bulk crystal, with five planes of Si. Its lowest layers are held at the bulk's places, and their cut bonds are capped with OH. Its top was annealed with the learned potential PET-MAD-S 1.6, and r²SCAN+rVV10 then chose among several forms. For this record DFT relaxed all but the 56 held atoms of the slab's 133 (Si₃₅H₁₄O₇₀F₁₄), in a periodic cell of 12.88 by 12.88 Å at 120° (1.44 nm²) that is 25 Å high. The cell's sides and the held atoms' places were set beforehand, with our DFT code, another plane-wave PAW code.", "dft": "Plane-wave PAW DFT in VASP 6.6.1, with a cutoff of 500 eV, the Γ point alone, Gaussian smearing of 0.01 eV and a dipole correction. Each gas is one molecule in a box, at the same cutoff. The PAW datasets are VASP's F_GW_new, H_GW, N_GW_new, O_GW_new and Si, whose projectors are applied in real space on slabs. Structures were converged on r²SCAN+rVV10's own forces, to 0.03 eV/Å unless a doubt says otherwise, by our optimiser, in which a learned potential only chooses the next point. Each energy is then a single point from a fresh start, with its total moment held at a whole number. Where a closed shell on a slab had orbitals that polarise easily, or a narrow gap, a start with opposed moments was tried too, and a triplet if that won, if the gap was narrow or, in r²SCAN+rVV10, if one atom had filled and empty levels close together. A molecule with a small gap was tried at other total moments. Other methods began from r²SCAN+rVV10's moments, and on a slab kept an open shell's total. The lowest state is given, and that search can miss a lower one. The values in HSE06-D3(BJ), rev-vdW-DF2 and RPBE are such single points on r²SCAN+rVV10's structures, and not those methods' own minima or saddles. RPBE has no dispersion term, so can put a state that dispersion binds, as it does a large adsorbed molecule, far too high. Short launches in RPBE start each run, seed its spins, and print the charges of r²SCAN+rVV10's orbitals, which they then hold still. Their energies and forces, of which VASP can warn, aren't used. HSE06's exact exchange is on VASP's coarser grid (PRECFOCK = Fast), which by an estimate puts about 1% of such cases off by 0.02 to 0.05 eV, or over 10% of a small value.", "search": "Paths were searched with the potential PET-MAD (PET-MAD-S 1.6, learned from r²SCAN without spin), with D3(BJ) added. From 2 choices of reacting atoms it relaxed 112 poses with the bonds half made, tried to climb from 18 of them to saddles, and drove the bonds from 10 other starts, and found 18 paths, repeats included. 4 of the lowest paths were then tried in DFT. The record gives one that runs downhill from the gas if there is one, and otherwise the lowest, preferring those without side reactions. Each saddle has a negative curvature in DFT, and was followed down on both sides. A lower path, or another reaction altogether, may exist. Any barrier between the gas and the path's start wasn't searched for in DFT. Beside those counts, a second search from 40 new starts, with another learned potential, offered DFT two further paths. Paths that begin after some other reaction were refused. That was so for 8 of the first search's tries, so another reaction may come first. The lowest product was also sought by a second search, from new starts.", "clusters": "A value “on a cluster” is the slab's in HSE06-D3(BJ), plus the named method's less HSE06-D3(BJ)'s on H4F3NO3Si2, which is cut from each structure around the reacting atoms, with H on its 4 cut bonds. A gas is its own cluster. Those runs are PySCF's, all-electron and scalar-relativistic (X2C), with density fitting and no counterpoise correction. The functionals are in x2c-TZVPPall with added diffuse functions, and the VV10 and rVV10 terms are evaluated on densities that were converged without them. CCSD(T) is on restricted Hartree–Fock orbitals in x2c-TZVPPall, with a frozen core, and without the empty natural orbitals that MP2 and HSE06 hardly fill. MP2 adds those orbitals and the step to x2c-QZVPPall with diffuse functions, without extrapolating. Whatever the cluster leaves out, such as most of a molecule's binding by dispersion, stays the hybrid's. As a test of the cut, the change from r²SCAN+rVV10 to HSE06-D3(BJ) in the barrier differs by 0.01 eV between cluster and slab, or 1% of that value. In six steps of deposition, ωB97M-V's values on a cluster lay a mean 0.07 eV (6%) from its values on the whole slab in our DFT code, mostly binding more, and 0.19 eV (25%) for one adsorption.", "zero_point_terms": "They are harmonic, from the vibrations of 9 atoms at and around the reacting bonds, with all the others held. DFT's are from central differences of 0.03 Å, which soften the turning of an X–H, so that a free H₂'s or HF's reads up to about 200i cm⁻¹. "}, "known_errors": ["Where 17 saddles from the same search were set against experiments, mostly for small molecules on silicon and metals, r²SCAN+rVV10's energy from the gas was off by 0.38 eV on average (70% of their mean size), and too low in 16. Against seven measured activation energies of eliminations from silanes, halodisilanes and germanes in the gas, r²SCAN+rVV10 with zero-point terms was off by 0.18 eV on average (8%), and missed our mark on the changes between like reactions (0.28 eV off, or about 100% of their mean size). On those molecules ωB97M-V (7%) and CCSD(T) (5%) met our marks. The highest step of one atom's removal didn't predict the measured activation energies of eight whole etches of Si and SiO₂, and missed our mark. Three of those, all by halogens or their atoms, had a stage for which no path to a stable product was found, and the other five were off by 0.8 eV on average (about 80%). These checks, and any counts of repeated searches, are from calculations in our DFT code, another code. The quickest 26 of 28 steps that were searched afresh in both codes had the same sort of outcome, though in one a search found only a part of the path. Their r²SCAN+rVV10 barriers and other energies differed by a mean 0.018 eV (under 2%), and by at most 0.05 eV but for two reaction energies (0.13 and 0.28 eV), whose searches probably found different products. The other 2 weren't compared.", "In a random 44 steps with a whole barrier, a harder search from another seed moved that by a mean 0.04 eV (3%), and lowered no highest saddle by over 0.05 eV, but in two it found only a barrier 0.3 or 0.5 eV (5 or 48%) higher. Of eight with a partial or stray path, it lowered one by 1.05 eV (75% of those barriers' mean). Of 11 with no barrier, it gave a saddle in one. ", "Energies are electronic ones, extrapolated to no smearing, with no zero-point, thermal or entropy terms and no spin–orbit coupling. They hold for this slab and coverage, and the slab's size wasn't varied for this case."], "doubts": ["In this step both of the molecule's halves form new bonds. A step in which one atom is taken and the rest escapes as a radical wasn't searched, and may be easier."], "reacting_bonds": {"mechanism_searched": "The reacting Si atom gains F, and the O atom from which it parts gains NO.", "site_and_mechanism": "directly", "bonds_to_form": ["Si85–F134", "O78–N135"], "bonds_to_break": ["F134–N135", "Si85–O78"]}, "outcome": "Two saddles were found on the path.", "values": [{"quantity": "barrier", "definition": "The energy of saddle 1 less that of the path's start. It's the path's largest rise from a minimum to a later saddle. Each method takes its own largest such value, among the sound states that it calculated, so in rev-vdW-DF2 and RPBE it's from the path's start to saddle 2.", "eV": {"r²SCAN+rVV10": 0.64, "CCSD(T) on a cluster": 0.86, "HSE06-D3(BJ)": 0.85, "rev-vdW-DF2": 0.7, "RPBE": 1.19, "ωB97M-V on a cluster": 0.82}, "agreement": "The slab's 3 methods with dispersion span 0.21 eV, or 33% of r²SCAN+rVV10's value.", "zero_point_term_to_add_eV": {"r²SCAN+rVV10": 0.02}}, {"quantity": "saddle's energy from the gas", "definition": "The energy of saddle 1 less that of the reactants apart. It's negative where the saddle lies below the gas's level. Each method takes its own largest such value, among the sound states that it calculated, so in rev-vdW-DF2 and RPBE it's from the reactants apart to saddle 2.", "eV": {"r²SCAN+rVV10": 0.39, "CCSD(T) on a cluster": 0.71, "HSE06-D3(BJ)": 0.73, "rev-vdW-DF2": 0.55, "RPBE": 1.34, "ωB97M-V on a cluster": 0.67}, "agreement": "The slab's 3 methods with dispersion agree on the sign, and span 0.34 eV, or 87% of r²SCAN+rVV10's value. RPBE, without dispersion, has the same sign as r²SCAN+rVV10.", "zero_point_term_to_add_eV": {"r²SCAN+rVV10": 0.05}}, {"quantity": "reverse barrier", "definition": "The energy of saddle 1 less that of the path's end. It's the largest such rise on the way back from the path's end. Each method takes its own largest such value, among the sound states that it calculated, so in rev-vdW-DF2 and RPBE it's from the path's end to saddle 2.", "eV": {"r²SCAN+rVV10": 0.27, "CCSD(T) on a cluster": 0.41, "HSE06-D3(BJ)": 0.33, "rev-vdW-DF2": 0.25, "RPBE": 0.41, "ωB97M-V on a cluster": 0.28}, "agreement": "The slab's 3 methods with dispersion span 0.08 eV, or 30% of r²SCAN+rVV10's value.", "zero_point_term_to_add_eV": {"r²SCAN+rVV10": -0.01}}, {"quantity": "largest rise", "definition": "Each method's own largest rise from one state to a later one, between the reactants and the products, among the states that it calculated. In r²SCAN+rVV10 it's from the path's start to saddle 1.", "eV": {"r²SCAN+rVV10": 0.64, "CCSD(T) on a cluster": 0.86, "HSE06-D3(BJ)": 0.85, "rev-vdW-DF2": 0.7, "RPBE": 1.34, "ωB97M-V on a cluster": 0.82}, "agreement": "The slab's 3 methods with dispersion span 0.21 eV, or 33% of r²SCAN+rVV10's value.", "zero_point_term_to_add_eV": {"r²SCAN+rVV10": 0.02}}, {"quantity": "adsorption energy", "definition": "The energy of the path's start less that of the reactants apart. It's negative where the gas binds, before it reacts. Only places near the reacting sites were searched.", "eV": {"r²SCAN+rVV10": -0.24, "CCSD(T) on a cluster": -0.15, "HSE06-D3(BJ)": -0.12, "rev-vdW-DF2": -0.16, "RPBE": 0.15, "ωB97M-V on a cluster": -0.15}, "agreement": "The slab's 3 methods with dispersion agree on the sign, and span 0.12 eV, or 50% of r²SCAN+rVV10's value. RPBE, without dispersion, has the opposite sign to r²SCAN+rVV10.", "zero_point_term_to_add_eV": {"r²SCAN+rVV10": 0.02}}, {"quantity": "reaction energy", "definition": "The energy of the path's end less that of the reactants apart. It's negative where the step releases energy. The product is the minimum in which this path ends, and may not be the lowest.", "eV": {"r²SCAN+rVV10": 0.13, "CCSD(T) on a cluster": 0.3, "HSE06-D3(BJ)": 0.4, "rev-vdW-DF2": 0.29, "RPBE": 0.93, "ωB97M-V on a cluster": 0.39}, "agreement": "The slab's 3 methods with dispersion agree on the sign, and span 0.27 eV, or 208% of r²SCAN+rVV10's value. RPBE, without dispersion, has the same sign as r²SCAN+rVV10.", "zero_point_term_to_add_eV": {"r²SCAN+rVV10": 0.05}}], "rate_constants": {"about": "log₁₀ of rates in s⁻¹ over one saddle at one site, by harmonic transition-state theory. Each takes its method's energies, and r²SCAN+rVV10's quantum vibrations of the atoms that the zero-point terms cover, with those under 50 cm⁻¹ raised to that. The spread is that of the methods with dispersion. It isn't the whole error, since tunnelling, other paths, anharmonic motion and the other atoms' entropy are left out. None is given where a barrier is too low for the theory, or from a molecule that the method binds by under 3kT. They haven't been checked against measurements, and aren't rates of growth or etching.", "tables": [{"of": "From the gas over saddle 1. It's for a free site and an ideal gas at 1 Torr, and holds while adsorbed molecules mostly desorb again. None is given where they would mostly fill the site. In RPBE another of the path's rises is larger, so there the step can be slower than this.", "rates": [{"celsius": 25, "log10_per_second": {"r²SCAN+rVV10": -7.3, "CCSD(T) on a cluster": -12.6, "HSE06-D3(BJ)": -13.0, "rev-vdW-DF2": -9.6, "RPBE": -22.2, "ωB97M-V on a cluster": -11.9}, "spread_in_decades": 5.7}, {"celsius": 250, "log10_per_second": {"r²SCAN+rVV10": -4.0, "CCSD(T) on a cluster": -7.0, "HSE06-D3(BJ)": -7.3, "rev-vdW-DF2": -5.3, "RPBE": -12.5, "ωB97M-V on a cluster": -6.6}, "spread_in_decades": 3.3}, {"celsius": 600, "log10_per_second": {"r²SCAN+rVV10": -2.0, "CCSD(T) on a cluster": -3.8, "HSE06-D3(BJ)": -4.0, "rev-vdW-DF2": -2.8, "RPBE": -7.1, "ωB97M-V on a cluster": -3.6}, "spread_in_decades": 2.0}]}, {"of": "From the path's start over saddle 1. The molecule can desorb instead, so this doesn't rank gases by how readily they react.", "rates": [{"celsius": 25, "log10_per_second": {"r²SCAN+rVV10": -0.4, "CCSD(T) on a cluster": -4.0, "HSE06-D3(BJ)": -3.9, "rev-vdW-DF2": -1.2, "RPBE": null, "ωB97M-V on a cluster": -3.4}, "spread_in_decades": 3.6}, {"celsius": 250, "log10_per_second": {"r²SCAN+rVV10": 4.2, "CCSD(T) on a cluster": null, "HSE06-D3(BJ)": null, "rev-vdW-DF2": 3.7, "RPBE": null, "ωB97M-V on a cluster": null}}]}, {"of": "Backwards from the path's end over saddle 1. In RPBE another of the path's rises is larger, so there the step can be slower than this.", "rates": [{"celsius": 25, "log10_per_second": {"r²SCAN+rVV10": 7.8, "CCSD(T) on a cluster": 5.5, "HSE06-D3(BJ)": 6.8, "rev-vdW-DF2": 8.3, "RPBE": 6.5, "ωB97M-V on a cluster": 7.6}, "spread_in_decades": 2.8}, {"celsius": 250, "log10_per_second": {"r²SCAN+rVV10": 9.7, "CCSD(T) on a cluster": 8.4, "HSE06-D3(BJ)": 9.1, "rev-vdW-DF2": 10.0, "RPBE": 9.0, "ωB97M-V on a cluster": 9.6}, "spread_in_decades": 1.6}, {"celsius": 600, "log10_per_second": {"r²SCAN+rVV10": 10.8, "CCSD(T) on a cluster": 10.0, "HSE06-D3(BJ)": 10.4, "rev-vdW-DF2": 10.9, "RPBE": 10.3, "ωB97M-V on a cluster": 10.7}, "spread_in_decades": 0.9}]}]}, "notes": ["A separate search over sites and conformers found no product of this equation alone that lies more than 0.05 eV below this path's."], "states": {"about": "All of these are r²SCAN+rVV10's, unless a key names another method. An atom's number is its place in the cell, and a bonded neighbour is any atom within about 1.3 times the sum of the covalent radii, which at a saddle can be a mere contact. Energies count from the surface before the step, with any arriving gas far away. An imaginary wavenumber is from DFT's curvature along a direction that the optimiser's model gave, so its size is roughly a lower limit. Stiff vibrations are the harmonic ones above 1300 cm⁻¹, of the atoms around the reacting bonds alone. A slab's gap and edges are those of the whole thin slab at its k-points, surface states and underside included, so they aren't the material's own. Where a molecule has no bound empty level, its LUMO is a state of its box. The dipole is the whole cell's, and is positive where its positive end is on top. Bader's charges are from VASP's smooth valence density, in basins that critic2 found, and in tests lay up to 0.23 e from those of our DFT code (about 6% of Si's, and 10% of H's). ", "in_order": [{"state": "the surface before the step", "is": "a minimum", "lengths_Å": {"Si85–O78": 1.6}, "bonded_neighbours_Å": {"O78": "Si85 1.60, Si66 1.61", "Si85": "F120 1.56, F133 1.57, O78 1.60, O77 1.61"}, "bader_charges_e": {"O78": -1.62, "Si85": 3.27}, "gap_eV": {"r²SCAN+rVV10": 6.57, "HSE06-D3(BJ)": 7.75}, "band_edges_from_the_vacuum_eV": {"r²SCAN+rVV10": {"highest_filled": -9.36, "lowest_empty": -2.79}, "HSE06-D3(BJ)": {"highest_filled": -10.33, "lowest_empty": -2.58}}, "dipole_e_Å": -0.83, "angles_deg": {"Si85–O78–Si66": 142}}, {"state": "the arriving gas", "is": "a molecule of NOF", "lengths_Å": {"F134–N135": 1.54}, "stiff_vibrations_per_cm": [1976], "bonded_neighbours_Å": {"F134": "N135 1.54", "N135": "O136 1.13, F134 1.54"}, "bader_charges_e": {"F134": -0.39, "N135": 0.9}, "homo_lumo_gap_eV": {"r²SCAN+rVV10": 4.02, "HSE06-D3(BJ)": 5.59}}, {"state": "the path's start", "is": "a minimum", "energy_eV": -0.24, "lengths_Å": {"Si85–F134": 2.85, "O78–N135": 3.39, "F134–N135": 1.57, "Si85–O78": 1.61}, "stiff_vibrations_per_cm": [2015], "bonded_neighbours_Å": {"O78": "Si85 1.61, Si66 1.61", "Si85": "F120 1.56, F133 1.57, O78 1.61, O77 1.62", "F134": "N135 1.57", "N135": "O136 1.13, F134 1.57"}, "bader_charges_e": {"O78": -1.62, "Si85": 3.28, "F134": -0.41, "N135": 0.94, "sum over the atoms from the gas": 0.01}, "gap_eV": {"r²SCAN+rVV10": 4.04, "HSE06-D3(BJ)": 5.61}, "dipole_e_Å": -0.66}, {"state": "saddle 1", "is": "a saddle", "energy_eV": 0.39, "lengths_Å": {"Si85–F134": 1.72, "O78–N135": 2.35, "F134–N135": 1.95, "Si85–O78": 1.75}, "angles_deg": {"N135–F134–Si85": 107, "O78–Si85–F134": 84, "F134–N135–O78": 65, "Si85–O78–N135": 91}, "stiff_vibrations_per_cm": [2221], "bonded_neighbours_Å": {"O78": "Si66 1.61, Si85 1.75", "Si85": "F133 1.60, F120 1.63, F134 1.72, O77 1.67, O78 1.75", "F134": "Si85 1.72", "N135": "O136 1.09"}, "bader_charges_e": {"O78": -1.52, "Si85": 3.29, "F134": -0.7, "N135": 1.07, "sum over the atoms from the gas": -0.09}, "gap_eV": {"r²SCAN+rVV10": 2.2, "HSE06-D3(BJ)": 3.5}, "dipole_e_Å": -0.31}, {"state": "intermediate 1", "is": "a minimum", "energy_eV": 0.36, "lengths_Å": {"Si85–F134": 1.65, "O78–N135": 2.15, "F134–N135": 2.11, "Si85–O78": 1.83}}, {"state": "saddle 2", "is": "a saddle", "energy_eV": 0.38, "lengths_Å": {"Si85–F134": 1.61, "O78–N135": 1.96, "F134–N135": 2.38, "Si85–O78": 2.0}, "angles_deg": {"N135–F134–Si85": 94, "O78–Si85–F134": 82, "F134–N135–O78": 66, "Si85–O78–N135": 96}, "stiff_vibrations_per_cm": [2190], "bonded_neighbours_Å": {"O78": "Si66 1.63, Si85 2.00", "Si85": "F133 1.60, F134 1.61, F120 1.61, O77 1.64, O78 2.00", "F134": "Si85 1.61", "N135": "O136 1.10"}, "bader_charges_e": {"O78": -1.33, "Si85": 3.29, "F134": -0.82, "N135": 1.0, "sum over the atoms from the gas": -0.28}, "gap_eV": {"r²SCAN+rVV10": 2.55, "HSE06-D3(BJ)": 4.05}, "dipole_e_Å": -0.52}, {"state": "the path's end", "is": "a minimum", "energy_eV": 0.13, "lengths_Å": {"Si85–F134": 1.56, "O78–N135": 1.65, "F134–N135": 2.79, "Si85–O78": 2.84}, "stiff_vibrations_per_cm": [2001], "bonded_neighbours_Å": {"O78": "Si66 1.63, N135 1.65", "Si85": "F134 1.56, F120 1.57, F133 1.57, O77 1.61", "F134": "Si85 1.56", "N135": "O136 1.13, O78 1.65"}, "bader_charges_e": {"O78": -1.1, "Si85": 3.28, "F134": -0.83, "N135": 0.83, "sum over the atoms from the gas": -0.5}, "gap_eV": {"r²SCAN+rVV10": 3.47, "HSE06-D3(BJ)": 4.93}, "dipole_e_Å": -0.67}]}, "structures": {"about": "Positions in Å of the reacting groups and the atoms that hold them, with the vacuum along +z. The minima and saddles are r²SCAN+rVV10's. The slab is periodic in its plane, so two bonded atoms may be printed a cell apart.", "the path's start": "Si66 -2.34 12.09 12.52; O77 -5.03 10.09 13.04; O78 -2.73 11.10 13.73; Si85 -3.96 10.22 14.25; F120 -4.71 10.86 15.47; F133 -3.48 8.77 14.62; F134 -2.34 10.17 16.60; N135 -1.43 11.42 16.84; O136 -0.69 11.21 17.66", "saddle 1": "Si66 -2.41 12.02 12.56; O77 -4.91 10.05 13.03; O78 -2.82 11.06 13.78; Si85 -4.13 10.15 14.50; F120 -5.47 9.73 15.32; F133 -3.22 8.87 14.81; F134 -3.89 11.18 15.85; N135 -1.97 11.59 15.91; O136 -1.54 10.79 16.52", "saddle 2": "Si66 -2.39 12.01 12.59; O77 -4.99 9.96 13.15; O78 -2.79 11.02 13.82; Si85 -4.25 9.91 14.61; F120 -5.33 9.04 15.43; F133 -3.04 8.88 14.83; F134 -4.37 11.16 15.61; N135 -2.04 11.64 15.53; O136 -1.82 10.80 16.20", "the path's end": "Si66 -2.28 12.12 12.56; O77 -5.21 9.85 13.41; O78 -2.59 11.11 13.80; Si85 -4.76 9.67 14.95; F120 -5.80 8.87 15.81; F133 -3.43 8.83 15.02; F134 -4.65 11.06 15.65; N135 -1.97 11.67 15.22; O136 -2.10 10.93 16.06"}, "notes_on_the_results": {"doubts": ["Its highest filled level lies at its back."]}, "run_times": ["search for the lowest product with the learned potential PET-MAD and D3(BJ), 2 runs (136 atoms): 616 to 708 s each on 16 vCPUs (AMD EPYC).", "search for the step's paths with the learned potential PET-MAD and D3(BJ) (136 atoms): 2,843 s on 16 vCPUs (Intel Xeon).", "starts for a second search with the learned potential PET-MAD and D3(BJ) (136 atoms): 571 s on 8 vCPUs (Intel Xeon).", "searches for saddles and their ends with a learned potential, and not DFT (136 atoms): 185 s on one shared H100.", "single points on a second search's paths with the learned potential PET-MAD and D3(BJ) (136 atoms): 98 s on 4 vCPUs (AMD EPYC).", "first guesses at the step's saddles with the learned potential PET-MAD and D3(BJ) (136 atoms): 621 s on 16 vCPUs (AMD EPYC).", "relaxations with a learned potential, and not DFT (136 atoms): 25 s on one shared H100.", "checks of the proposed structures with the learned potential PET-MAD and D3(BJ) (136 atoms): 19 s on 8 vCPUs (AMD EPYC).", "single points of a molecule or a capped cluster in HSE06-D3(BJ), ωB97M-V, r²SCAN+rVV10, in a triple-zeta basis, in PySCF, 6 runs (3 to 13 atoms): 19 to 122 s each on 8 vCPUs (AMD EPYC).", "CCSD(T) of a molecule or a capped cluster in a triple-zeta basis, with MP2 in a quadruple-zeta one, in PySCF, 2 runs (3 to 10 atoms): 12 to 114 s each on 8 vCPUs (AMD EPYC).", "CCSD(T) of a molecule or a capped cluster in a triple-zeta basis, with MP2 in a quadruple-zeta one, in PySCF, 4 runs (13 atoms): 508 to 618 s each on 16 vCPUs (AMD EPYC)."]}